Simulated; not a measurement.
{"material": "amorphous Ta₀.₆Ti₀.₄O₂.₃ on monolayer MoTe₂", "family": "amorphous insulators on monolayer channels", "design": {"channel": "MoTe2", "host": "Ta", "guest": "Ti", "share": 0.4, "nitrogen": 0}, "what": "one periodic stack of amorphous Ta₀.₆Ti₀.₄O₂.₃ and monolayer MoTe₂, with two interfaces", "formula": "Mo12Ta24Ti16H8O96Te24", "method": "A stack is periodic, with one perfect trigonal prismatic sheet of 12 formula units between the two faces of a film of the insulator. The film was melted and quenched alone by the learned potential PET-MAD, with every mass set to 25 u, and four hydrogens on each face, which extra anions balance (two H₂O in an oxide). Restraints kept it within 21 Å, the anions apart, and each hydrogen on an anion near its face. That potential, with D3's dispersion, laid the sheet on the film and set the stack's height. Then r²SCAN+rVV10 relaxed its atoms for up to about eight steps at Γ, and r²SCAN at one other k-point lined up the sheet and the film's middle by the potentials at their atoms. The insulator's edges are medians over 6 cells of the glass alone, which PET-MAD quenched and r²SCAN relaxed. They are from PBE0 with 1/ε∞ of exact exchange, in one snapshot of PET-MAD's zero-point and 300 K vibrations. The sheet is cut from the 2H crystal, as r²SCAN+rVV10 relaxes that. Its edges are the free sheet's in HSE06, each moved as spin–orbit coupling moves r²SCAN's. The code is our DFT code, but for the crystal, the spin–orbit shifts and the glass's ε∞, which are VASP's.", "check_against_measurements": {"summary": "This method failed its check, against 20 barriers for holes by photoemission on MoS₂ and WS₂ of one or more layers. A change of insulator was 1.31 eV off (root mean square), where 0.5 was allowed and predicting no change gives 1.28. The values were 1.0 eV off, and the worst, one each of TiO₂ and ZnO, 2.5 eV. Three changes of channel on silica were 0.95 eV off, against 0.57. Six conduction edges by internal photoemission were from 0.4 eV too low to 1.4 eV too high. These figures are from before hydrogen was tethered to the anions in the melt. The channel's gap, which the barrier for electrons subtracts, is unchecked, as are the density, the permittivity and the bonds.", "properties": {}}, "caveats": ["The barriers rest on the dipoles of the film's faces, which the potential and the assumed amount of hydrogen set, and the standard errors leave that out. The potential feels no long-range field, and nothing keeps a film unpolarised. So a stack's barriers are for the film's middle, between faces whose own can differ by 2 eV. An insulator that is grown on a sheet may meet it quite differently, and its screening of the sheet's gap isn't included.", "A stack has a gap if r²SCAN gives it over 0.3 eV at its one k-point. The others are averaged in, and the mean is unsound if they are the majority.", "By our own rule, a cell is partly crystallised if its cations' strongest Bragg peak is over half a perfect crystal's. Glassy ones have 0.15 to 0.4 of it, and some lie between.", "The hybrid's gaps of these glasses can miss those of real films by about 2 eV either way. Silica's is 9.9 eV against a measured 8.9 (Afanas'ev and Stesmans, 2000).", "The quick quench leaves defects in some films, such as molecules of water, or silicon with under four anions."], "this_stack": {"electron_barrier_ev": 0.312, "hole_barrier_ev": 3.617, "r2scan_gap_at_one_k_point_ev": 1.097}, "mean_of_all_stacks": {"electron_barrier_ev": 0.236, "hole_barrier_ev": 3.693, "percent_with_a_gap": 93.75}, "partly_crystallised": false, "strongest_bragg_peak_of_the_cations": 0.268, "closest_pair_across_without_hydrogen": {"atoms": "Te–O", "angstrom": 3.09}, "hydrogens_on_no_anion": 0, "oxygens_with_two_or_more_hydrogens": 1, "quench_ps": 13.8, "structure_from_learned_potential": {"lattice_angstrom": [[12.271, 0.0, 0.0], [-6.135, 10.627, 0.0], [0.0, 0.0, 26.489]], "sites_fractional": [["Mo", 0.1598, 0.6742, 0.0648], ["Te", 0.8262, 0.3403, 0.9966], ["Te", 0.828, 0.3405, 0.132], ["Mo", 0.3262, 0.007, 0.0657], ["Te", 0.9931, 0.6732, 0.9967], ["Te", 0.9928, 0.6738, 0.1328], ["Mo", 0.1602, 0.1732, 0.0643], ["Te", 0.8262, 0.8382, 0.9955], ["Te", 0.8262, 0.8415, 0.1318], ["Mo", 0.3267, 0.508, 0.066], ["Te", 0.9945, 0.1732, 0.9954], ["Te", 0.9906, 0.1703, 0.1297], ["Mo", 0.4931, 0.8408, 0.0645], ["Te", 0.1617, 0.5082, 0.997], ["Te", 0.1581, 0.5063, 0.1327], ["Mo", 0.4936, 0.3434, 0.067], ["Te", 0.16, 0.0049, 0.9974], ["Te", 0.1584, 0.0066, 0.1327], ["Mo", 0.66, 0.674, 0.0647], ["Te", 0.3283, 0.3427, 0.9986], ["Te", 0.3241, 0.3399, 0.1341], ["Mo", 0.8249, 0.0054, 0.0625], ["Te", 0.4925, 0.6732, 0.9971], ["Te", 0.4942, 0.6749, 0.133], ["Mo", 0.6608, 0.1738, 0.0648], ["Te", 0.3264, 0.8417, 0.997], ["Te", 0.3267, 0.8397, 0.1328], ["Mo", 0.8265, 0.5075, 0.065], ["Te", 0.4932, 0.1774, 0.9996], ["Te", 0.4952, 0.1751, 0.133], ["Mo", 0.9923, 0.8395, 0.0646], ["Te", 0.6589, 0.5058, 0.9975], ["Te", 0.6618, 0.51, 0.1336], ["Mo", 0.9938, 0.3402, 0.0636], ["Te", 0.6577, 0.0075, 0.9956], ["Te", 0.6608, 0.0066, 0.1318], ["O", 0.844, 0.9315, 0.6961], ["O", 0.329, 0.1197, 0.3363], ["O", 0.9792, 0.6578, 0.3339], ["O", 0.5801, 0.1223, 0.7065], ["O", 0.4185, 0.4489, 0.269], ["O", 0.3285, 0.4045, 0.8649], ["Ti", 0.9753, 0.4978, 0.3623], ["Ti", 0.872, 0.4019, 0.4929], ["Ta", 0.0738, 0.8351, 0.5897], ["O", 0.797, 0.2546, 0.2698], ["O", 0.9089, 0.7908, 0.5642], ["O", 0.6669, 0.5504, 0.316], ["Ta", 0.0112, 0.0476, 0.6685], ["O", 0.86, 0.7098, 0.8463], ["O", 0.6859, 0.8398, 0.5224], ["Ti", 0.5123, 0.5293, 0.6118], ["O", 0.9588, 0.9169, 0.4752], ["O", 0.649, 0.1618, 0.4877], ["O", 0.0578, 0.0995, 0.8441], ["Ti", 0.4047, 0.9332, 0.4492], ["Ta", 0.4464, 0.3995, 0.8012], ["O", 0.7236, 0.0715, 0.5755], ["Ta", 0.384, 0.1448, 0.8544], ["O", 0.3092, 0.1101, 0.5951], ["Ta", 0.4832, 0.7341, 0.5178], ["Ta", 0.4144, 0.6739, 0.4008], ["O", 0.1214, 0.5116, 0.6036], ["O", 0.1386, 0.9086, 0.5251], ["O", 0.3119, 0.0043, 0.2383], ["Ta", 0.0522, 0.2402, 0.5014], ["O", 0.2842, 0.6693, 0.6721], ["O", 0.3955, 0.5269, 0.66], ["O", 0.2524, 0.5398, 0.3965], ["Ti", 0.165, 0.5493, 0.4556], ["O", 0.0618, 0.2727, 0.2388], ["O", 0.4747, 0.1283, 0.796], ["O", 0.873, 0.5791, 0.7664], ["O", 0.2424, 0.6037, 0.7652], ["O", 0.1366, 0.187, 0.6306], ["O", 0.8052, 0.483, 0.2362], ["O", 0.5121, 0.6279, 0.5608], ["O", 0.3763, 0.8788, 0.7322], ["Ta", 0.0078, 0.3443, 0.6303], ["O", 0.0932, 0.1064, 0.729], ["Ti", 0.4895, 0.4965, 0.3236], ["Ti", 0.5734, 0.8794, 0.809], ["O", 0.8816, 0.2495, 0.4861], ["O", 0.1335, 0.7315, 0.833], ["O", 0.8756, 0.9678, 0.6014], ["O", 0.5667, 0.5653, 0.8345], ["Ta", 0.7009, 0.3653, 0.6099], ["O", 0.6245, 0.4634, 0.6037], ["Ti", 0.8865, 0.1953, 0.4093], ["O", 0.3172, 0.6788, 0.4773], ["Ta", 0.2864, 0.5212, 0.7096], ["Ti", 0.255, 0.2209, 0.5829], ["O", 0.1038, 0.6296, 0.4016], ["O", 0.2382, 0.112, 0.4346], ["O", 0.0471, 0.8627, 0.3947], ["O", 0.5669, 0.2054, 0.5958], ["O", 0.8798, 0.7318, 0.258], ["Ti", 0.5177, 0.9571, 0.6931], ["O", 0.3799, 0.3762, 0.5873], ["O", 0.6327, 0.9011, 0.6621], ["Ti", 0.7783, 0.0269, 0.6293], ["O", 0.6375, 0.667, 0.6559], ["O", 0.7235, 0.2, 0.3827], ["O", 0.6841, 0.8381, 0.8429], ["O", 0.5093, 0.667, 0.4565], ["O", 0.0161, 0.8878, 0.7801], ["Ta", 0.7186, 0.7113, 0.8229], ["O", 0.7961, 0.4139, 0.55], ["Ta", 0.124, 0.949, 0.4555], ["O", 0.4073, 0.8099, 0.8245], ["O", 0.4588, 0.0718, 0.4158], ["O", 0.8603, 0.3442, 0.6316], ["Ta", 0.0054, 0.733, 0.7929], ["O", 0.5776, 0.4207, 0.7583], ["Ta", 0.4124, 0.0385, 0.5836], ["Ta", 0.6757, 0.7874, 0.7035], ["O", 0.3968, 0.367, 0.3737], ["O", 0.4872, 0.6428, 0.3455], ["O", 0.2796, 0.1803, 0.9023], ["O", 0.5385, 0.1003, 0.2992], ["O", 0.928, 0.1842, 0.3402], ["Ta", 0.622, 0.1354, 0.7784], ["O", 0.7482, 0.7236, 0.7546], ["O", 0.3085, 0.2252, 0.7954], ["O", 0.2536, 0.8707, 0.6037], ["O", 0.0162, 0.2779, 0.5692], ["Ta", 0.9566, 0.289, 0.2871], ["O", 0.1205, 0.7529, 0.7407], ["O", 0.1633, 0.1856, 0.5235], ["Ti", 0.6236, 0.251, 0.4355], ["O", 0.9645, 0.3824, 0.4061], ["Ta", 0.7171, 0.0568, 0.5005], ["O", 0.3607, 0.7268, 0.5687], ["O", 0.0518, 0.6783, 0.6052], ["O", 0.4521, 0.0665, 0.8951], ["O", 0.3994, 0.9974, 0.5172], ["O", 0.4782, 0.9648, 0.6273], ["O", 0.0274, 0.5346, 0.4932], ["Ta", 0.8212, 0.5793, 0.2952], ["Ta", 0.8559, 0.8981, 0.5322], ["O", 0.3545, 0.457, 0.7589], ["O", 0.54, 0.909, 0.4938], ["O", 0.0428, 0.4554, 0.3077], ["O", 0.1279, 0.3969, 0.6891], ["O", 0.2315, 0.0033, 0.83], ["O", 0.729, 0.4116, 0.681], ["O", 0.1579, 0.4109, 0.486], ["O", 0.7433, 0.3072, 0.7796], ["O", 0.767, 0.4037, 0.4455], ["Ta", 0.1328, 0.0651, 0.7958], ["Ti", 0.6732, 0.2406, 0.3279], ["O", 0.8912, 0.0656, 0.5155], ["Ti", 0.1289, 0.7802, 0.3733], ["O", 0.6372, 0.9888, 0.7521], ["Ta", 0.3934, 0.2238, 0.3957], ["Ta", 0.261, 0.7573, 0.7799], ["O", 0.4272, 0.8325, 0.3991], ["O", 0.0217, 0.1889, 0.432], ["O", 0.6215, 0.0411, 0.8378], ["O", 0.4985, 0.3226, 0.8545], ["Ti", 0.7333, 0.4354, 0.7463], ["O", 0.5485, 0.7564, 0.751], ["O", 0.5697, 0.2812, 0.3659], ["O", 0.2284, 0.869, 0.4376], ["O", 0.2532, 0.8578, 0.3288], ["Ti", 0.3668, 0.016, 0.303], ["O", 0.0615, 0.9315, 0.6441], ["O", 0.7621, 0.0414, 0.4333], ["O", 0.9184, 0.1597, 0.6604], ["O", 0.8104, 0.4305, 0.3333], ["O", 0.4981, 0.2793, 0.4555], ["Ta", 0.2243, 0.6877, 0.6114], ["H", 0.7982, 0.4011, 0.2406], ["H", 0.1509, 0.3022, 0.2423], ["H", 0.9617, 0.8042, 0.254], ["H", 0.3649, 0.0703, 0.215], ["H", 0.38, 0.4748, 0.8867], ["H", 0.3046, 0.3267, 0.8847], ["H", 0.5125, 0.0446, 0.8804], ["H", 0.1891, 0.1339, 0.8964]]}, "structure_after_r2scan": {"lattice_angstrom": [[12.271, 0.0, 0.0], [-6.135, 10.627, 0.0], [0.0, 0.0, 26.489]], "sites_fractional": [["Mo", 0.0896, 0.6506, 0.0618], ["Te", 0.7538, 0.3165, 0.9934], ["Te", 0.7558, 0.3176, 0.1302], ["Mo", 0.2502, 0.981, 0.063], ["Te", 0.9205, 0.6504, 0.9948], ["Te", 0.9208, 0.6514, 0.1284], ["Mo", 0.0888, 0.1491, 0.0626], ["Te", 0.7534, 0.8154, 0.9932], ["Te", 0.7547, 0.8171, 0.1303], ["Mo", 0.2503, 0.4826, 0.0632], ["Te", 0.9207, 0.1496, 0.9949], ["Te", 0.9177, 0.1483, 0.1281], ["Mo", 0.4211, 0.8195, 0.0622], ["Te", 0.0881, 0.4846, 0.9935], ["Te", 0.0855, 0.4843, 0.1309], ["Mo", 0.4223, 0.3239, 0.0636], ["Te", 0.0884, 0.9843, 0.9937], ["Te", 0.0864, 0.983, 0.1312], ["Mo", 0.5903, 0.6495, 0.0624], ["Te", 0.254, 0.3191, 0.9957], ["Te", 0.2533, 0.3175, 0.131], ["Mo", 0.7506, 0.9795, 0.0616], ["Te", 0.4204, 0.6496, 0.9957], ["Te", 0.4216, 0.651, 0.1296], ["Mo", 0.5931, 0.1499, 0.0627], ["Te", 0.2544, 0.8185, 0.9938], ["Te", 0.2537, 0.8161, 0.1307], ["Mo", 0.7507, 0.4811, 0.062], ["Te", 0.4231, 0.1534, 0.9989], ["Te", 0.4231, 0.1525, 0.1283], ["Mo", 0.9214, 0.8206, 0.0617], ["Te", 0.5867, 0.4835, 0.9935], ["Te", 0.5899, 0.4859, 0.132], ["Mo", 0.9215, 0.32, 0.0616], ["Te", 0.5872, 0.983, 0.9937], ["Te", 0.588, 0.9822, 0.131], ["O", 0.8628, 0.9327, 0.6959], ["O", 0.3475, 0.1329, 0.339], ["O", 0.9952, 0.664, 0.3359], ["O", 0.6123, 0.1029, 0.7055], ["O", 0.4348, 0.4468, 0.2735], ["O", 0.3434, 0.3992, 0.8626], ["Ti", 0.9921, 0.5053, 0.3626], ["Ti", 0.8967, 0.4116, 0.4936], ["Ta", 0.0884, 0.8401, 0.5913], ["O", 0.8078, 0.2613, 0.2724], ["O", 0.9229, 0.7975, 0.5667], ["O", 0.6835, 0.5591, 0.3228], ["Ta", 0.0275, 0.0527, 0.6702], ["O", 0.8778, 0.7151, 0.8457], ["O", 0.7034, 0.8468, 0.5242], ["Ti", 0.5316, 0.5298, 0.6075], ["O", 0.9751, 0.9235, 0.4774], ["O", 0.6674, 0.169, 0.4875], ["O", 0.0823, 0.0949, 0.8446], ["Ti", 0.4222, 0.9413, 0.4505], ["Ta", 0.4663, 0.4023, 0.8012], ["O", 0.743, 0.0865, 0.5749], ["Ta", 0.408, 0.147, 0.8513], ["O", 0.3328, 0.1167, 0.5975], ["Ta", 0.5038, 0.7403, 0.516], ["Ta", 0.4286, 0.6821, 0.4002], ["O", 0.1461, 0.5226, 0.6014], ["O", 0.1537, 0.9159, 0.5273], ["O", 0.3198, 0.0126, 0.2423], ["Ta", 0.0688, 0.2451, 0.5039], ["O", 0.3117, 0.6901, 0.6692], ["O", 0.4234, 0.532, 0.656], ["O", 0.2673, 0.544, 0.3962], ["Ti", 0.1816, 0.5519, 0.4553], ["O", 0.0605, 0.2698, 0.2338], ["O", 0.5055, 0.1355, 0.7923], ["O", 0.8869, 0.5824, 0.767], ["O", 0.2715, 0.6197, 0.7665], ["O", 0.1583, 0.194, 0.6323], ["O", 0.8072, 0.4877, 0.2391], ["O", 0.5296, 0.6283, 0.5569], ["O", 0.3901, 0.8885, 0.7366], ["Ta", 0.0429, 0.3605, 0.6336], ["O", 0.1103, 0.1118, 0.7304], ["Ti", 0.5063, 0.5042, 0.327], ["Ti", 0.595, 0.8992, 0.8242], ["O", 0.9014, 0.2575, 0.4876], ["O", 0.1458, 0.7329, 0.8364], ["O", 0.9004, 0.9868, 0.6016], ["O", 0.5831, 0.5654, 0.8368], ["Ta", 0.7239, 0.3676, 0.6112], ["O", 0.6439, 0.4611, 0.6026], ["Ti", 0.9096, 0.2066, 0.4092], ["O", 0.336, 0.6814, 0.4764], ["Ta", 0.3379, 0.5559, 0.7096], ["Ti", 0.2726, 0.2225, 0.5838], ["O", 0.1219, 0.6368, 0.4024], ["O", 0.2574, 0.1214, 0.4372], ["O", 0.0647, 0.8719, 0.3971], ["O", 0.5909, 0.2048, 0.6002], ["O", 0.8859, 0.7369, 0.2612], ["Ti", 0.5244, 0.9283, 0.6949], ["O", 0.3982, 0.3783, 0.5837], ["O", 0.6634, 0.9159, 0.6591], ["Ti", 0.8037, 0.0498, 0.6285], ["O", 0.6682, 0.6772, 0.6495], ["O", 0.7414, 0.2107, 0.3846], ["O", 0.6944, 0.8361, 0.85], ["O", 0.5306, 0.6779, 0.4537], ["O", 0.034, 0.8893, 0.7792], ["Ta", 0.7314, 0.7133, 0.8271], ["O", 0.8214, 0.4158, 0.5523], ["Ta", 0.1424, 0.958, 0.4576], ["O", 0.4267, 0.8214, 0.83], ["O", 0.4743, 0.0795, 0.4179], ["O", 0.8931, 0.3564, 0.636], ["Ta", 0.0202, 0.7349, 0.7954], ["O", 0.5996, 0.4247, 0.7586], ["Ta", 0.4328, 0.0418, 0.587], ["Ta", 0.6866, 0.7875, 0.698], ["O", 0.4147, 0.3794, 0.3792], ["O", 0.5005, 0.6519, 0.3445], ["O", 0.301, 0.177, 0.8978], ["O", 0.5506, 0.1056, 0.3041], ["O", 0.9471, 0.1944, 0.3406], ["Ta", 0.6476, 0.1338, 0.7758], ["O", 0.7398, 0.7319, 0.7581], ["O", 0.3313, 0.2293, 0.7922], ["O", 0.2694, 0.8774, 0.6034], ["O", 0.0387, 0.2855, 0.5722], ["Ta", 0.9681, 0.2923, 0.2855], ["O", 0.1368, 0.7525, 0.7437], ["O", 0.175, 0.1834, 0.5255], ["Ti", 0.6441, 0.2635, 0.4368], ["O", 0.9865, 0.394, 0.4094], ["Ta", 0.7352, 0.0648, 0.4995], ["O", 0.3838, 0.7384, 0.5661], ["O", 0.0691, 0.6842, 0.6051], ["O", 0.4753, 0.0753, 0.8947], ["O", 0.4212, 0.0042, 0.5203], ["O", 0.4858, 0.9558, 0.632], ["O", 0.0494, 0.5474, 0.4938], ["Ta", 0.834, 0.5872, 0.2976], ["Ta", 0.8739, 0.9064, 0.5341], ["O", 0.3887, 0.4748, 0.7582], ["O", 0.5602, 0.916, 0.4926], ["O", 0.0541, 0.4571, 0.3082], ["O", 0.1726, 0.4295, 0.6887], ["O", 0.2607, 0.0029, 0.8228], ["O", 0.7494, 0.4166, 0.6817], ["O", 0.1752, 0.4157, 0.4879], ["O", 0.7683, 0.3047, 0.7751], ["O", 0.7875, 0.414, 0.4482], ["Ta", 0.156, 0.0663, 0.7945], ["Ti", 0.6879, 0.2468, 0.3292], ["O", 0.9072, 0.0739, 0.5157], ["Ti", 0.1429, 0.7867, 0.3751], ["O", 0.6429, 0.9622, 0.7602], ["Ta", 0.4119, 0.235, 0.3986], ["Ta", 0.2783, 0.7657, 0.7841], ["O", 0.4426, 0.841, 0.3998], ["O", 0.0417, 0.1978, 0.4336], ["O", 0.655, 0.0614, 0.8426], ["O", 0.5202, 0.3238, 0.8524], ["Ti", 0.7529, 0.4359, 0.7471], ["O", 0.5199, 0.7345, 0.7222], ["O", 0.5869, 0.2917, 0.3685], ["O", 0.2448, 0.8758, 0.4408], ["O", 0.269, 0.8661, 0.332], ["Ti", 0.3787, 0.0247, 0.3052], ["O", 0.0801, 0.9382, 0.6459], ["O", 0.7827, 0.0524, 0.4329], ["O", 0.9451, 0.171, 0.6637], ["O", 0.8274, 0.4388, 0.3362], ["O", 0.5171, 0.2875, 0.4584], ["Ta", 0.2461, 0.6986, 0.6088], ["H", 0.8072, 0.4085, 0.2398], ["H", 0.1493, 0.2961, 0.2325], ["H", 0.954, 0.8017, 0.2421], ["H", 0.3538, 0.0777, 0.2165], ["H", 0.3781, 0.472, 0.8844], ["H", 0.3208, 0.3239, 0.8842], ["H", 0.5488, 0.0671, 0.887], ["H", 0.2098, 0.1243, 0.8973]]}, "definitions": "The barrier for holes is the channel's valence edge less the insulator's, and that for electrons is the insulator's conduction edge less the channel's. By our own rule, the glass's valence edge passes over one filled level for every 20 anions, which in oxides usually puts it 0.2 to 0.7 eV under the highest, and with nitrogen can put it further. Its conduction edge passes over up to as many empty levels that are spread over fewer than ten atoms.", "run_times": ["r²SCAN and HSE06 on the channel in our DFT code, 2 runs (3 to 12 atoms): 17 to 235 s each on 16 vCPUs (AMD EPYC, Intel Xeon).", "melt, quench and vibrations of the glass with PET-MAD, 6 runs (99 atoms): 1,526 to 2,087 s each on 4 vCPUs (AMD EPYC).", "r²SCAN relaxation of the glass in our DFT code, 6 runs (99 atoms): 142 to 1,364 s each on 16 vCPUs (AMD EPYC, Intel Xeon).", "levels of the glass in our DFT code, once with HSE06 and twice with dielectric-dependent PBE0, 6 runs (99 atoms): 264 to 452 s each on 16 vCPUs (AMD EPYC, Intel Xeon).", "melt and quench of the film with PET-MAD, 16 runs (144 atoms): 1,067 to 2,737 s each on 4 vCPUs (AMD EPYC, Intel Xeon).", "relaxation of the sheet on the film with PET-MAD and D3, 16 runs (180 atoms): 475 to 878 s each on 4 vCPUs (AMD EPYC).", "r²SCAN+rVV10 relaxation of the stack in our DFT code, 16 runs (180 atoms): 129 to 225 s each on 16 vCPUs (AMD EPYC, Intel Xeon)."]}